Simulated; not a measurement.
{"material": "P-6m2 WC(11-20) on I4₁md NbP(101)", "family": "joints between two conductors", "design": {"substrate": "NbP", "film": "WC", "fit": 1}, "method": "One abrupt interface between two stoichiometric slabs in vacuum, at 0 K, with the film strained to the substrate. Indices are on the axes of each space group's standard setting. Each crystal was relaxed beforehand in r²SCAN+rVV10 in VASP. The learned potential PET-MAD ranked its faces and endings, and with D3 chose the arrangement, and but for magnetic metals and some other magnets set the film's thinning and inner displacements and each slab's far face, which DFT holds as they are. r²SCAN+rVV10 in our DFT code (PAW, 480 eV, dipole correction) relaxed up to 6 Å on each side of the interface, and the same atoms of each slab alone, for up to three pairs of endings. The values are those of the pair with the highest work of separation less the cost of its two cuts, which is the potential's less what the bare slabs gain in DFT.", "check_against_measurements": {"summary": "The works were compared with published values for 30 pairs. The 6 pairs of solid elements, whose values rest on estimated surface energies, were 0.27 J/m² off (root mean square), but the 24 of a metal on a carbide, nitride or boride, mostly measured as liquid drops and then raised by 28% (the median by which the solid metals' calculated surface energies exceed their liquids' measured surface tensions), were 1.3 J/m² too high on average, and their differences hardly beat predicting none (1.15 against 1.26 J/m²). The work functions of 41 faces, nearly all of elements, were 0.31 eV off, and 0.11 eV too low on average. Works between other compounds, and the distance, are unchecked. About a fifth of the library was added after this comparison: most of its magnets, ordered alloys and semimetals, every crystal of over 24 atoms, and those with Pr, Nd or a noble gas.", "properties": {"work of separation": {"bar": "missed, with an error in a change of 1.18 J/m², against a bar of 0.45 and 1.44 for predicting no change", "least_change_taken_as_resolved": "1.45 J/m²"}, "contact potential": {"bar": "missed, with an error in a change of 0.41 eV, against a bar of 0.30 and 0.82 for predicting no change", "least_change_taken_as_resolved": "0.45 eV"}}}, "warnings": ["Nothing tests how far the two crystals would react in time, or whether this interface could be grown. Other faces, endings or oxygen contents can give very different values."], "substrate": {"formula": "NbP", "space_group": "I4_1md", "lattice_lengths_A": [3.334, 3.334, 11.399], "face": "(101)", "cells_in_the_ending": 1, "outer_planes_before_relaxing": "P, Nb at 0.5 Å, Nb at 1.3 Å, P at 2.4 Å", "on_the_relaxed_bare_face": "each element's outermost atom lies at a depth of 0.0 Å for P and 0.5 Å for Nb", "bare_work_function_eV": 4.47}, "film": {"formula": "WC", "space_group": "P-6m2", "lattice_lengths_A": [2.905, 2.905, 2.833], "face": "(11-20)", "cells_in_the_ending": 1, "outer_planes_before_relaxing": "WC, WC at 1.5 Å, WC at 2.9 Å", "on_the_relaxed_bare_face": "each element's outermost atom lies at a depth of 0.0 Å for W and 0.0 Å for C", "note": "The lattice lengths are the unstrained crystal's, and the bare levels the strained film's.", "bare_work_function_eV": 4.63}, "fit": "4 cells of WC(11-20) on 3 of NbP(101), with [1-10-2] along [1-3-1], in 59.4 Å² and 112 atoms; the film is strained by +4.8% and −0.6% in the plane and −1.3% along its normal", "values": {"work_of_separation_J_per_m2": 3.65, "shortest_distance_across_A": 1.78, "contact_potential_eV": 0.16}, "standard_errors": {}, "definitions": {"work_of_separation_J_per_m2": "The energy to part the interface into two relaxed slabs, with the film still strained.", "shortest_distance_across_A": "The shortest distance between an atom of the substrate and one of the film.", "contact_potential_eV": "The film's work function less the substrate's, on the bare faces that join."}, "search": ["the learned potential PET-MAD, with D3's dispersion, relaxed 32 placings of 2 pairs of endings, and has a work of separation of 3.95 J/m² for this one", "NbP ends, before relaxing and in one cell of its face, in P, Nb at 0.5 Å, Nb at 1.3 Å, P at 2.4 Å", "WC ends, before relaxing and in one cell of its face, in WC, WC at 1.5 Å, WC at 2.9 Å"], "other_endings": ["in the same DFT with NbP ending in P, P at 0.8 Å, Nb at 1.3 Å, Nb at 2.1 Å, which ranks 0.12 J/m² behind: contact potential −0.85 eV and work of separation 3.72 J/m², with a bare work function of 5.49 eV for NbP and C–P nearest across (its joined cell's furthest atom, of P, moved 0.42 Å)"], "bonding": "shortest distance across 1.78 Å (C–P, the film's atom first); contacts within 1.17 times their covalent radii and 0.7 Å of both atoms' shortest: C–P 1.7 per nm² at 1.78 Å, C–Nb 5.1 per nm² at 2.14–2.66 Å, W–P 6.7 per nm² at 2.36–2.67 Å, W–Nb 10.1 per nm² at 2.59–3.29 Å", "structure": {"cell_A": [[-5.001, -5.938, 0.0], [5.001, -5.938, 0.0], [0.0, 0.0, 38.4]], "symbols": "P Nb Nb P P Nb Nb P P Nb Nb P P Nb Nb P P Nb Nb P P Nb Nb P P Nb Nb P P Nb Nb P P Nb Nb P P Nb Nb P P Nb Nb P P Nb Nb P W C W C W C W C W C W C W C W C W C W C W C W C W C W C W C W C W C W C W C W C W C W C W C W C W C W C W C W C W C W C W C W C", "substrate_atoms": 48, "positions_from_the_learned_potential_A": [[-0.01, -4.17, 7.48], [3.34, -6.24, 8.68], [-1.67, -3.64, 9.33], [0.0, -1.77, 9.83], [-0.0, -4.96, 10.72], [3.34, -7.28, 11.75], [-1.67, -4.53, 12.56], [0.0, -2.7, 13.08], [0.0, -5.91, 13.88], [-1.66, -2.29, 14.93], [-1.67, -5.46, 15.75], [-0.0, -3.66, 16.26], [3.38, -6.91, 17.01], [-1.67, -3.24, 18.15], [-0.17, -0.63, 18.98], [0.2, -4.57, 19.36], [3.32, -4.17, 7.48], [-3.33, -6.24, 8.68], [1.67, -3.64, 9.33], [-1.67, -7.71, 9.83], [3.33, -4.96, 10.72], [-3.33, -7.28, 11.75], [1.67, -4.53, 12.56], [-1.67, -8.64, 13.08], [3.33, -5.91, 13.88], [1.67, -2.26, 14.96], [1.67, -5.5, 15.74], [-1.67, -9.6, 16.23], [-3.32, -6.8, 17.17], [1.68, -3.18, 18.01], [-1.55, -6.41, 19.24], [3.28, -4.56, 19.36], [-3.35, -4.17, 7.48], [0.0, -6.24, 8.68], [-0.0, -9.58, 9.33], [1.67, -7.71, 9.83], [-3.34, -4.96, 10.72], [0.0, -7.28, 11.75], [0.0, -10.47, 12.56], [1.67, -8.64, 13.08], [-3.33, -5.91, 13.88], [-0.01, -8.21, 14.95], [0.0, -11.42, 15.75], [1.67, -9.57, 16.27], [-0.06, -6.82, 17.1], [-0.02, -9.11, 18.07], [1.77, -6.63, 18.78], [-3.48, -4.7, 19.12], [-1.12, -5.84, 30.92], [0.29, -4.36, 30.91], [1.26, -5.84, 29.67], [-2.09, -4.36, 29.63], [-1.25, -5.84, 28.18], [0.43, -4.36, 28.18], [1.27, -5.84, 26.76], [-2.07, -4.36, 26.75], [-1.23, -5.84, 25.31], [0.44, -4.35, 25.31], [1.27, -5.84, 23.9], [-2.07, -4.35, 23.89], [-1.23, -5.85, 22.44], [0.41, -4.29, 22.46], [1.25, -5.84, 21.18], [-2.12, -4.37, 21.19], [-1.12, -2.87, 30.92], [0.29, -1.39, 30.91], [1.26, -2.87, 29.67], [2.91, -7.33, 29.63], [-1.25, -2.87, 28.18], [0.43, -1.39, 28.18], [1.27, -2.87, 26.76], [2.94, -7.33, 26.75], [-1.23, -2.87, 25.3], [0.44, -1.39, 25.31], [1.27, -2.87, 23.88], [2.94, -7.32, 23.85], [-1.23, -2.86, 22.39], [0.43, -1.42, 22.43], [1.31, -2.83, 20.99], [2.86, -7.29, 20.89], [3.88, -5.84, 30.92], [0.29, -10.3, 30.91], [-3.74, -5.84, 29.67], [2.91, -4.36, 29.63], [3.76, -5.84, 28.18], [0.43, -10.29, 28.18], [-3.73, -5.84, 26.76], [2.94, -4.36, 26.75], [3.77, -5.84, 25.29], [0.44, -10.29, 25.31], [-3.74, -5.84, 23.91], [2.94, -4.36, 23.87], [3.78, -5.86, 22.37], [0.43, -10.28, 22.41], [-3.65, -5.87, 21.18], [2.88, -4.34, 21.1], [-1.12, -8.81, 30.92], [0.29, -7.33, 30.91], [1.26, -8.81, 29.67], [-2.09, -7.33, 29.63], [-1.25, -8.81, 28.18], [0.43, -7.33, 28.18], [1.27, -8.81, 26.76], [-2.07, -7.33, 26.75], [-1.23, -8.81, 25.3], [0.44, -7.33, 25.31], [1.27, -8.81, 23.86], [-2.06, -7.33, 23.89], [-1.22, -8.81, 22.41], [0.45, -7.38, 22.42], [1.39, -8.83, 20.92], [-2.11, -7.33, 21.11]], "relaxed_positions_A": [[-0.01, -4.17, 7.48], [3.34, -6.24, 8.68], [-1.67, -3.64, 9.33], [0.0, -1.77, 9.83], [-0.0, -4.96, 10.72], [3.34, -7.28, 11.75], [-1.67, -4.53, 12.56], [0.0, -2.7, 13.08], [0.0, -5.91, 13.88], [-1.66, -2.28, 14.94], [-1.68, -5.48, 15.78], [-0.01, -3.67, 16.25], [3.39, -6.9, 17.03], [-1.67, -3.27, 18.17], [-0.23, -0.61, 19.1], [0.16, -4.58, 19.41], [3.32, -4.17, 7.48], [-3.33, -6.24, 8.68], [1.67, -3.64, 9.33], [-1.67, -7.71, 9.83], [3.33, -4.96, 10.72], [-3.33, -7.28, 11.75], [1.67, -4.53, 12.56], [-1.67, -8.64, 13.08], [3.33, -5.91, 13.88], [1.66, -2.26, 14.97], [1.66, -5.5, 15.74], [-1.67, -9.6, 16.24], [-3.34, -6.84, 17.22], [1.64, -3.22, 18.03], [-1.53, -6.51, 19.21], [3.26, -4.5, 19.42], [-3.35, -4.17, 7.48], [0.0, -6.24, 8.68], [0.0, -9.58, 9.33], [1.67, -7.71, 9.83], [-3.34, -4.96, 10.72], [0.0, -7.28, 11.75], [0.0, -10.47, 12.56], [1.67, -8.64, 13.08], [-3.33, -5.91, 13.88], [-0.01, -8.21, 14.95], [0.02, -11.42, 15.77], [1.67, -9.58, 16.27], [-0.02, -6.86, 17.1], [-0.01, -9.14, 18.09], [1.77, -6.57, 18.81], [-3.43, -4.72, 19.13], [-1.09, -5.79, 30.98], [0.32, -4.31, 30.97], [1.29, -5.78, 29.72], [-2.06, -4.3, 29.69], [-1.22, -5.79, 28.23], [0.46, -4.3, 28.24], [1.3, -5.79, 26.81], [-2.04, -4.3, 26.81], [-1.2, -5.79, 25.36], [0.46, -4.3, 25.38], [1.31, -5.78, 23.96], [-2.04, -4.3, 23.93], [-1.21, -5.79, 22.49], [0.44, -4.25, 22.53], [1.26, -5.79, 21.22], [-2.14, -4.27, 21.27], [-1.09, -2.82, 30.98], [0.32, -1.34, 30.97], [1.29, -2.82, 29.72], [2.94, -7.27, 29.69], [-1.22, -2.82, 28.23], [0.46, -1.33, 28.24], [1.3, -2.82, 26.81], [2.97, -7.27, 26.81], [-1.2, -2.81, 25.35], [0.46, -1.33, 25.37], [1.3, -2.82, 23.94], [2.97, -7.26, 23.89], [-1.19, -2.8, 22.44], [0.45, -1.36, 22.48], [1.28, -2.79, 21.04], [2.89, -7.19, 20.86], [3.91, -5.79, 30.98], [0.32, -10.24, 30.97], [-3.71, -5.78, 29.72], [2.94, -4.3, 29.69], [3.78, -5.79, 28.23], [0.46, -10.24, 28.24], [-3.7, -5.79, 26.81], [2.97, -4.3, 26.81], [3.8, -5.79, 25.35], [0.46, -10.23, 25.37], [-3.71, -5.79, 23.96], [2.97, -4.29, 23.91], [3.79, -5.81, 22.4], [0.45, -10.21, 22.44], [-3.63, -5.81, 21.22], [2.86, -4.29, 21.14], [-1.09, -8.76, 30.98], [0.32, -7.27, 30.97], [1.29, -8.75, 29.72], [-2.06, -7.27, 29.69], [-1.22, -8.76, 28.23], [0.46, -7.27, 28.24], [1.3, -8.75, 26.81], [-2.04, -7.27, 26.81], [-1.2, -8.76, 25.35], [0.46, -7.28, 25.37], [1.3, -8.75, 23.91], [-2.03, -7.28, 23.93], [-1.2, -8.75, 22.43], [0.47, -7.32, 22.46], [1.41, -8.79, 20.97], [-2.12, -7.29, 21.12]], "largest_force_eV_per_A": 0.057}, "run_times": ["structure search with the learned potential PET-MAD and D3 (112 atoms): 247 s on 16 vCPUs (AMD EPYC).", "r²SCAN+rVV10 relaxation of a slab in our DFT code, 5 runs (48 to 112 atoms): 42 to 182 s each on 16 vCPUs (AMD EPYC, Intel Xeon).", "r²SCAN+rVV10 single point of a slab in our DFT code, 5 runs (48 to 112 atoms): 15 to 198 s each on 16 vCPUs (AMD EPYC, Intel Xeon)."]}